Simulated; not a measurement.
{"formula": "Pd2MnAl", "space_group": "Fm-3m", "property": "surface energy and work function", "of": {"face": "(1 1 0)", "termination": "Pd2MnAl, with Pd2MnAl at 2.17 Å beneath it as cut"}, "method": {"name": "r²SCAN on a slab", "program": "dft", "known_error": "In our r²SCAN tests on four faces of Fe and Ni, work functions were 0.25 to 1.0 eV too low, and Fe's mean surface energy matched measurement; other magnets' are untested."}, "notes": ["The slab was started in the crystal's magnetic order, and no other was tried at the face.", "The surface stress is rough: in our test on one face of a metal, it went from 0.8 to 1.9 N/m with the mesh and the thickness.", "The moments are sizes, for each element's outermost atoms, however deep those lie. Each is within a sphere whose radius is about 0.4 of its atom's shortest bond, so a change in that bond at the face changes the value by that alone.", "The cut breaks 15.0 Mn–Al (3.08 Å), 15.0 Pd–Al (2.66 Å), 15.0 Pd–Mn (2.66 Å) and 15.0 Pd–Pd (3.08 Å) bonds per nm², for the two new faces together.", "The slab is bare and stoichiometric. A learned potential (PET-OMat) chose its cut and starting positions, from which r²SCAN relaxed it. A reconstruction may have been missed, and no other thickness was tried.", "The remaining notes are on the crystal's structure and ground state.", "r²SCAN can give a metal moments that are too large, or that the real one lacks, and can choose the wrong order."], "caution": "The crystal's structure or ground state is in some doubt; see the notes after the results.", "values": {"surface_energy_J_per_m2": 1.42, "work_function_eV": 4.56, "tensile_surface_stress_averaged_over_directions_N_per_m": 2.0, "outer_atoms_move_out_from_slab_middle_A": {"Mn": 0.11, "Pd": -0.12, "Al": -0.05}, "moment_within_spheres_of_topmost_atoms_μB": {"Mn": 4.3}, "their_moment_within_spheres_in_the_crystal_μB": {"Mn": 4.07}}, "structure": {"cell": {"a": 6.151}, "sites": [["Pd", "8c", 0.25, 0.25, 0.25], ["Mn", "4a", 0, 0, 0], ["Al", "4b", 0.5, 0.5, 0.5]], "relaxed_in": "r²SCAN", "starting_structure": "a calculated one from the Materials Project", "slab": {"atoms": 20, "thickness_A": 10.9, "surface_cell": {"a": 4.35, "b": 6.15, "gamma": 90.0}}}, "ground_state": {"method": "r²SCAN", "program": "dft", "energy_above_hull_meV_per_atom": 17, "magnetic_order": "ferromagnetic", "kind_of_order_is_decided_in_this_method": false}, "notes_on_the_results": {"notes": ["The remaining notes are on the crystal's structure and ground state.", "The magnetic order is undecided, since the lowest states are too close to rank with confidence."]}, "run_times": {"this_property": ["The learned potential PET-OMat, first guess at the structure, which DFT may not use (4 atoms): 10 s on 4 vCPUs (AMD EPYC).", "The learned potential PET-OMat, screening and relaxations of candidate slabs, 3 runs (at most 96 atoms): from 19 s (1 face) to 61 s (8 faces) on 16 vCPUs (AMD EPYC), summing to 1.8 min.", "r²SCAN relaxation in a fixed cell, 5 runs (spin-polarised, cell with vacuum): from 19 s (12 atoms, 81 k-points, 5 steps) to 77 s (32 atoms, 36 k-points, 4 steps) on 16 vCPUs (AMD EPYC), summing to 3.9 min.", "r²SCAN single point, 7 runs (spin-polarised): from 19 s (12 atoms, 169 k-points, cell with vacuum) to 2.1 min (24 atoms, 104 k-points, cell with vacuum) on 16 vCPUs (AMD EPYC), summing to 6.4 min.", "r²SCAN single point, 3 runs (4 atoms, spin-polarised): from 63 s (3,211 k-points) to 2.1 min (3,510 k-points) on 4 vCPUs (AMD EPYC), summing to 4.9 min.", "Together these used 3.6 vCPU-hours.", "These runs were for 5 cuts of its faces together."]}}